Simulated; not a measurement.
{"formula": "C14H8CuN8", "space_group": "Cc", "property": "effective masses", "method": {"name": "r²SCAN+rVV10 without spin–orbit coupling or phonons, as the bare bands' conductivity masses, averaged over each edge's carriers at 300 K", "program": "The DFT code and BoltzTraP2 26.3.1"}, "notes": ["A carrier's mass is the harmonic mean over directions.", "The distance to the next band is the least at one k-point, among the states within 0.1 eV of the edge.", "A density-of-states mass is that of one band with both spins which would hold as many carriers.", "The moments are held in their order, which a real crystal may have lost at 300 K. Another order, even of nearly the same energy, can halve or double a heavy mass.", "Values are capped at 50 mₑ. A heavier mass is only rough, and the interpolation's noise can make it far too light.", "Coordinates of k are in the reciprocal axes of the conventional cell.", "The remaining notes are on the crystal's structure and ground state.", "Without a U, the gap in r²SCAN+rVV10 of a compound with moments on an open d shell can be several times too narrow.", "r²SCAN+rVV10 can choose the wrong magnetic order, or give one to a crystal that really has none."], "caution": "Some of these results are doubtful; see the notes after them.", "values": {"electron_mass_mₑ": "over 50", "electron_masses_by_direction_mₑ": {"at 14° from the normal to the bc plane": "over 50", "along b": "over 50", "at 14° from c": "over 50"}, "electron_density_of_states_mass_mₑ": 15, "effective_density_of_conduction_states_at_300_K_per_cm3": 1.5e+21, "conduction_bottom_at": "near k = (0.52, 0, −0.2)", "distance_to_the_next_conduction_band_of_its_spin_eV": 0.0, "distance_to_the_conduction_bottom_of_the_other_spin_eV": 0.95, "hole_mass_mₑ": 7.9, "hole_masses_by_direction_mₑ": {"along c": 3.3, "along b": 16, "normal to the bc plane": "over 50"}, "hole_density_of_states_mass_mₑ": 5.2, "effective_density_of_valence_states_at_300_K_per_cm3": 3e+20, "valence_top_at": "Γ", "distance_to_the_next_valence_band_of_its_spin_eV": 0.02, "distance_to_the_valence_top_of_the_other_spin_eV": 0.24}, "structure": {"cell": {"a": 8.509, "b": 17.388, "c": 9.834, "beta": 113.76}, "sites": [["Cu", "4a", -0.0003, 0.1871, -0.0068], ["C", "4a", -0.0024, 0.2297, 0.3442], ["C", "4a", 0.0279, 0.0963, 0.7289], ["C", "4a", 0.0403, 0.0222, 0.1251], ["C", "4a", 0.054, 0.4318, 0.0272], ["C", "4a", 0.0881, 0.3537, 0.026], ["C", "4a", 0.1499, 0.3908, 0.7378], ["C", "4a", 0.146, 0.3723, 0.3792], ["C", "4a", 0.1747, 0.2395, 0.4015], ["C", "4a", 0.2553, 0.0993, 0.4425], ["C", "4a", 0.2988, 0.1764, 0.4439], ["C", "4a", 0.3853, 0.0447, 0.486], ["C", "4a", 0.396, 0.1779, 0.1343], ["C", "4a", 0.3933, 0.2056, 0.8047], ["C", "4a", 0.4686, 0.1334, 0.8218], ["N", "4a", 0.0085, 0.0845, 0.0783], ["N", "4a", 0.059, 0.3295, 0.6829], ["N", "4a", 0.0964, 0.0447, 0.6763], ["N", "4a", 0.2486, 0.4406, 0.7906], ["N", "4a", 0.2456, 0.31, 0.4193], ["N", "4a", 0.2498, 0.1936, 0.0867], ["N", "4a", 0.4638, 0.1988, 0.4863], ["N", "4a", 0.4845, 0.3508, 0.2788], ["H", "4a", 0.1591, 0.4724, 0.064], ["H", "4a", 0.1226, 0.0826, 0.4101], ["H", "4a", 0.2111, 0.4271, 0.3919], ["H", "4a", 0.2176, 0.3321, 0.06], ["H", "4a", 0.2551, 0.2122, 0.7606], ["H", "4a", 0.3542, 0.0156, 0.989], ["H", "4a", 0.3912, 0.0819, 0.7884], ["H", "4a", 0.4427, 0.3274, 0.8299]], "relaxed_in": "r²SCAN+rVV10", "starting_structure": "a measured one from the Crystallography Open Database"}, "ground_state": {"method": "r²SCAN+rVV10", "program": "dft", "energy_above_hull_meV_per_atom": 291, "magnetic_order": "ferromagnetic", "kind_of_order_is_decided_in_this_method": false}, "notes_on_the_results": {"notes": ["The conduction band comes within 0.02 eV of its bottom at a point near k = (0.3, 0, 0) too.", "Electrons, whose edge lies at a point near k = (0.52, 0, −0.2): 120 mₑ at 14° from the normal to the bc plane, 250 along b and 430 at 14° from c, with a harmonic mean of 210. Their band comes within 0.02 eV of that edge at a point near k = (0.3, 0, 0), where the gap counts as direct. Their density-of-states mass, that of one band with both spins which would hold as many carriers as all their valleys do, is 15.3 mₑ. At the edge's own wavevector, the next band of its spin lies 0.04 eV higher. Among the states within 0.1 eV of the edge, that vertical distance falls to zero. The other spin's edge lies about 0.95 eV higher.", "The valence band comes within 0.02 eV of its top at a point near k = (0.3, 0, 0) too.", "Holes, whose edge lies at Γ: 3.28 mₑ along c, 16.4 along b and 64 normal to the bc plane, with a harmonic mean of 7.87. Their band comes within 0.02 eV of that edge at a point near k = (0.3, 0, 0), where the gap counts as direct. Their density-of-states mass, that of one band with both spins which would hold as many carriers as all their valleys do, is 5.19 mₑ. At the edge's own wavevector, the next band of its spin lies 0.21 eV lower. Among the states within 0.1 eV of the edge, that vertical distance falls to about 0.02 eV. The other spin's edge lies about 0.24 eV lower.", "The gap of these bands, 1.60 eV, is well under HSE06's, 3.67, but HSE06 can overstate the gaps of such compounds, so either may be the nearer.", "The remaining notes are on the crystal's structure and ground state.", "Its volume ends 6% smaller and its cell's c ends 6% shorter than in the measured structure from which it began. The calculation leaves out thermal and zero-point expansion.", "The magnetic order is undecided, since the lowest states are too close to rank with confidence.", "The gap depends on the order: in r²SCAN+rVV10 and on the same k-points, another state, with opposed spins and no net moment, has a gap that is 0.10 eV wider."], "on_the_method": {"known_error": "We have no test on magnets or on bands as narrow as its electrons' and holes', whose masses depend strongly on the functional, and whose real carriers often hop as small polarons."}}, "run_times": {"this_property": ["r²SCAN+rVV10 single point with band energies, 6 runs (62 atoms, 80 k-points, spin-polarised): from 76 s (bands at 2 k-points) to 7.2 min (bands at 320 k-points) on 16 vCPUs (AMD EPYC), summing to 22 min.", "BoltzTraP2, band interpolation and Boltzmann transport (62 atoms, 11 bands, 198 irreducible k-points): 6 s on 4 vCPUs (AMD EPYC).", "Together these used 5.9 vCPU-hours."]}}